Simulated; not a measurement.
{"formula": "Sr2SnO4", "space_group": "I4/mmm", "property": "relaxed structure and formation energy", "method": {"name": "r²SCAN", "program": "dft", "known_error": "On oxides and halides in our tests, it missed measured formation enthalpies by 0.07 eV per atom and volumes by 1% on average. Its competing phases and elements may have used one too. Put on one zero, their energies agreed within 0.13 meV per atom in nine of ten, but about one magnetic run in fifty ended in another state."}, "notes": ["A learned potential took the relaxation's first steps, and DFT finished it. No distortion of lower symmetry was looked for, except any that an order of spins or orbitals brings, so the crystal may be unstable against one.", "The values with spin–orbit coupling rest on a further run, with no atom moved. All the others leave it out.", "The hull is built from a list of measured and predicted phases of these elements, in the same method. Most of those were relaxed by a learned potential and then loosely by DFT, which in a few left the potential's cell as it was.", "A label such as O1 counts that element's sites, in the structure's order.", "The formation energy is relative to fcc Sr (ferromagnetic in r²SCAN, unlike the real metal; the moments lower that metal by about 8 meV per Sr atom), grey Sn and O₂ molecules.", "The gap in r²SCAN is typically 20 to 30% too narrow, by our tests."], "values": {"formation_energy_eV_per_atom": -2.636, "energy_above_hull_meV_per_atom": 6, "cohesive_energy_eV_per_atom": 5.24, "band_gap_eV": 3.58, "gap_is_direct": false, "least_direct_gap_eV": 3.96, "density_g_per_cm3": 5.72, "volume_Å3_per_atom": 14.84, "magnetic_order": "none", "formation_energy_with_spin_orbit_eV_per_atom": -2.633, "band_gap_with_spin_orbit_eV": 3.59, "least_direct_gap_with_spin_orbit_eV": 3.95, "dimensions_of_bonding": 3, "is_polar": false, "nearest_neighbours_Å": {"Sn–O": 2.03, "Sr–O": 2.4}, "neighbours": {"Sr": "9 O (1 at 2.40, 4 at 2.74 and 4 at 2.88 Å)", "Sn": "6 O (4 at 2.03 and 2 at 2.06 Å) [SnO₆ octahedron]", "O1": "2 Sn at 2.03 Å (180° apart) and 4 Sr at 2.74 Å", "O2": "1 Sn at 2.06 Å and 5 Sr (1 at 2.40 and 4 at 2.88 Å)"}, "shortest_distances_of_other_pairs_Å": {"Sr–Sn": 3.41, "Sr–Sr": 3.69}, "lowest_mixture_of_other_formulas": [{"formula": "Sr3Sn2O7", "space_group": "Cmcm", "share_of_atoms": 0.857, "formation_energy_eV_per_atom": -2.574, "structure_is_from": "the Materials Project"}, {"formula": "SrO", "space_group": "Fm-3m", "share_of_atoms": 0.143, "formation_energy_eV_per_atom": -2.976, "structure_is_from": "the Materials Project"}], "energy_above_that_mixture_meV_per_atom": -4}, "measured": ["Measured on Sr2SnO4 (Cmce): optical gap 4.6 eV (roughly, at an unstated temperature, by optical absorption)."], "structure": {"cell": {"a": 4.057, "c": 12.622}, "sites": [["Sr", "4e", 0, 0, 0.3537], ["Sn", "2a", 0, 0, 0], ["O", "4c", 0, 0.5, 0], ["O", "4e", 0, 0, 0.1633]], "relaxed_in": "r²SCAN", "before_relaxation": {"source": "a calculated one from the Materials Project", "space_group": "I4/mmm", "cell": {"a": 4.064, "c": 12.637}, "sites": [["Sr", "4e", 0, 0, 0.3538], ["Sn", "2a", 0, 0, 0], ["O", "4c", 0, 0.5, 0], ["O", "4e", 0, 0, 0.1634]]}}, "notes_on_the_results": {"notes": ["Through its 9 O, Sr shares faces with 5 Sr and 4 Sn, edges with 4 Sr, and corners with 8 Sr and 1 Sn. Through its 6 O, Sn shares faces with 8 Sr, and corners with 2 Sr and 4 Sn (Sn–O–Sn 180°).", "The crystal lies 6 meV per atom above another structure of this formula, one from the Materials Project in space group P4_2/ncm. That structure has a formation energy of −2.642 eV per atom and 14.9 Å³ per atom, and is listed with 28 atoms in its primitive cell. On its own mesh of k-points, that structure's gap is 3.6 eV in r²SCAN. The Materials Project or the COD lists a sample in that space group.", "No moments survive from a start with parallel spins.", "The band gap is indirect, from the zone-boundary point k = (0.5, 0.5, 0) to Γ. The least direct gap lies at Γ. Here k is in the reciprocal axes of the conventional cell."]}, "run_times": {"relaxation_and_ground_state": ["r²SCAN single point, 3 runs (7 atoms): from 3 s (75 k-points) to 4 s (400 k-points) on 4 vCPUs (AMD EPYC), summing to 11 s.", "r²SCAN relaxation (7 atoms, 100 k-points, 5 steps): 5 s on 4 vCPUs (AMD EPYC).", "r²SCAN single point with band energies, 2 runs (7 atoms, 100 k-points): 3 s (bands at 7 k-points) and 4 s (bands at 60 k-points) on 4 vCPUs (AMD EPYC).", "r²SCAN+SOC single point with band energies (7 atoms, 75 k-points, bands at 9 k-points): 4 s on 4 vCPUs (AMD EPYC).", "Together these used 1.8 vCPU-minutes."]}}